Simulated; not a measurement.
{"formula": "MgAl4", "space_group": "I4/m", "property": "relaxed structure and formation energy", "method": {"name": "r²SCAN", "program": "dft", "known_error": "On alloys and other crystals with few anions or none in our tests, it missed measured formation enthalpies by 0.05 eV per atom and volumes by 1.5% on average. Its competing phases and elements may have used any of our builds. Put on one zero, their energies agreed within 0.13 meV per atom in nine of ten, but about one magnetic run in fifty ended in another state."}, "notes": ["A learned potential took the relaxation's first steps, and DFT finished it. No distortion of lower symmetry was looked for, except any that an order of spins or orbitals brings, so the crystal may be unstable against one.", "The hull is built from a list of measured and predicted phases of these elements, in the same method. Most of those were relaxed by a learned potential and then loosely by DFT, which in a few left the potential's cell as it was.", "The states at the Fermi level are averaged over about 0.1 eV.", "The formation energy is relative to hcp Mg and fcc Al."], "structure": {"cell": {"a": 6.478, "c": 4.063}, "sites": [["Mg", "2a", 0, 0, 0], ["Al", "8h", 0.1971, 0.4048, 0]], "relaxed_in": "r²SCAN", "before_relaxation": {"source": "a calculated one from the Alexandria database", "space_group": "I4/m", "cell": {"a": 6.525, "c": 4.124}, "sites": [["Mg", "2a", 0, 0, 0], ["Al", "8h", 0.1964, 0.4041, 0]]}}, "values": {"formation_energy_eV_per_atom": 0.023, "energy_above_hull_meV_per_atom": 30, "cohesive_energy_eV_per_atom": 3.19, "band_gap_eV": 0.0, "states_at_fermi_level_per_eV_per_atom": 0.36, "unenhanced_sommerfeld_coefficient_mJ_per_K2_per_mol_of_atoms": 0.86, "density_g_per_cm3": 2.58, "volume_Å3_per_atom": 17.05, "magnetic_order": "none", "dimensions_of_bonding": 3, "is_polar": false, "nearest_neighbours_Å": {"Al–Al": 2.84, "Mg–Al": 2.89}, "neighbours": {"Mg": "12 Al (8 at 2.89 and 4 at 2.92 Å) [cuboctahedron]", "Al": "9 Al at 2.84 to 2.94 Å and 3 Mg (2 at 2.89 and 1 at 2.92 Å) [cuboctahedron]"}, "lowest_mixture_of_other_formulas": [{"formula": "MgAl2", "space_group": "P6_3/mmc", "share_of_atoms": 0.6, "formation_energy_eV_per_atom": -0.012, "structure_is_from": "the Materials Project"}, {"formula": "Al", "share_of_atoms": 0.4}], "energy_above_that_mixture_meV_per_atom": 30}, "notes_on_the_results": {"notes": ["Learned potentials relaxed some other structures of this formula and put them higher, and DFT didn't calculate them. The nearest is in space group I4/mmm, and is estimated to lie about 100 meV per atom higher.", "The relaxed crystal is itself among the listed phases, one from Alexandria.", "No moments survive from a start with parallel spins."]}, "run_times": {"relaxation_and_ground_state": ["The learned potential PET-MAD, first guess at the structure, which DFT may not use (5 atoms): 12 s on 4 vCPUs (AMD EPYC).", "r²SCAN single point, 4 runs (5 atoms): from 5 s (96 k-points, spin-polarised) to 9 s (1,215 k-points) on 4 vCPUs (AMD EPYC), summing to 25 s.", "r²SCAN relaxation (5 atoms, 500 k-points, 5 steps): 10 s on 4 vCPUs (AMD EPYC).", "r²SCAN relaxation (5 atoms, 1,215 k-points, 4 steps): 6 s on 16 vCPUs (AMD EPYC).", "r²SCAN single point with band energies (5 atoms, 500 k-points, bands at 366 k-points): 11 s on 4 vCPUs (AMD EPYC).", "Together these used 5.5 vCPU-minutes."]}}